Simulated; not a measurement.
{"material": "amorphous Ta₄₈Ti₂₇La₂₅ oxide", "nominal_atomic_percent": {"La": 8.03, "O": 67.9, "Ta": 15.41, "Ti": 8.67}, "how_its_cells_were_made": "The learned potential PET-MAD-S 1.6 cooled 6 melts of about 102 atoms (starting temperature 4000 to 4400 K) at 88 to 97 K/ps, with its pressure corrected to DFT's, to 45% of their starting temperature, and then to 300 K in a few ps. VASP, in r²SCAN+rVV10 without spin, then relaxed each glass's atoms and volume at 0 K. Springs kept the hot anions from pairing. So fast a quench leaves more disorder than a real glass has, and the composition may really crystallise or unmix.", "cell": "Number 2 of 6. One cell's values scatter about the glass's.", "atoms_in_the_cell": {"La": 8, "O": 70, "Ta": 16, "Ti": 9}, "structure": {"method": "A learned potential's quench, last relaxed in r²SCAN+rVV10 by our DFT code.", "cubic_cell_side_angstrom": 11.177, "positions_angstrom": {"La": [[4.68, 5.83, 9.24], [10.74, 1.27, 0.11], [5.13, 3.81, 5.66], [10.55, 7.79, 8.43], [7.72, 8.92, 5.55], [1.36, 2.03, 5.05], [7.06, 0.9, 8.97], [9.04, 3.62, 3.41]], "O": [[5.15, 1.34, 2.27], [11.11, 4.64, 3.18], [8.85, 4.31, 6.98], [7.06, 8.47, 1.3], [6.96, 5.62, 1.73], [3.02, 6.51, 10.83], [0.54, 0.51, 6.85], [6.69, 7.25, 8.75], [9.87, 1.3, 2.36], [4.85, 8.41, 7.1], [0.85, 6.3, 1.29], [10.07, 2.88, 9.14], [11.01, 10.92, 9.54], [9.07, 4.27, 0.33], [2.24, 6.98, 3.46], [6.98, 4.9, 9.67], [2.67, 10.25, 9.74], [8.52, 5.88, 4.02], [2.86, 4.71, 1.65], [8.92, 8.79, 3.39], [10.05, 10.01, 1.28], [5.9, 1.69, 6.82], [0.87, 8.32, 10.58], [1.76, 9.09, 5.04], [9.51, 6.87, 1.49], [2.02, 1.44, 9.1], [5.17, 4.46, 0.32], [2.11, 10.87, 2.8], [7.1, 9.76, 10.04], [0.34, 6.28, 6.95], [8.54, 7.15, 6.93], [9.32, 5.76, 9.14], [4.92, 4.51, 3.52], [11.07, 10.9, 4.27], [8.44, 0.02, 4.62], [3.34, 4.6, 7.51], [2.89, 6.81, 6.05], [3.35, 2.14, 6.67], [10.25, 2.61, 5.24], [6.16, 5.14, 7.14], [0.56, 8.69, 2.46], [4.75, 8.4, 10.08], [2.86, 4.07, 9.88], [4.6, 7.03, 1.91], [5.47, 0.39, 11.06], [6.46, 7.75, 3.73], [4.22, 9.32, 3.47], [2.98, 8.92, 1.18], [3.69, 1.04, 4.45], [3.22, 10.41, 6.71], [4.5, 2.15, 9.19], [0.46, 3.58, 0.11], [8.45, 0.49, 11.02], [2.75, 7.63, 8.56], [7.57, 10.88, 2.01], [7.27, 9.94, 7.57], [2.08, 4.52, 4.8], [2.99, 1.05, 0.5], [10.0, 9.24, 6.36], [1.14, 9.28, 7.58], [7.32, 2.88, 1.88], [0.49, 5.7, 9.85], [5.0, 10.83, 8.63], [0.79, 3.51, 7.09], [6.0, 10.91, 5.33], [8.62, 1.5, 7.13], [9.45, 8.45, 10.67], [2.09, 2.51, 2.83], [6.88, 2.45, 10.73], [7.21, 2.67, 4.77]], "Ta": [[2.32, 8.95, 3.23], [9.57, 10.77, 3.15], [8.23, 9.69, 0.3], [1.78, 5.0, 11.08], [9.99, 2.91, 7.1], [7.78, 5.81, 7.93], [8.09, 7.05, 2.71], [1.81, 5.32, 6.53], [3.21, 1.14, 2.38], [7.12, 4.21, 0.23], [4.43, 0.47, 6.09], [1.62, 5.3, 2.99], [10.95, 8.0, 0.92], [2.9, 8.45, 10.57], [6.69, 1.21, 1.19], [5.91, 9.05, 8.56]], "Ti": [[3.0, 2.82, 8.43], [0.31, 10.02, 5.93], [4.87, 5.25, 1.95], [1.23, 10.96, 8.52], [5.45, 8.47, 2.43], [3.91, 0.58, 10.07], [2.95, 8.41, 6.96], [7.38, 1.18, 5.67], [10.24, 4.45, 10.12]]}}, "density": {"method": "The volume that VASP's r²SCAN+rVV10 gave after the learned potential's quench.", "known_error": "It was 4% from the measured density (root mean square) in 45 oxide glasses and dense films.", "g_per_cm3": 6.61}, "thermal_conductivity": {"method": "Calculated by the harmonic theory of Allen and Feldman, in r²SCAN+rVV10 without spin, by our plane-wave PAW DFT code. That relaxed the cell's atoms again at its volume, to 0.003 eV/Å, and found its force constants by perturbation theory, at 500 eV and Γ. They were interpolated to 4×4×4 wavevectors, with the long-ranged forces of the Born charges. A mode's diffusivity sums its couplings to the others by the heat flux, and we gave that sum's delta function a Gaussian's standard deviation of 1 meV, which is four spacings of the lower half of the modes. The modes have Bose–Einstein statistics, and the structure is frozen at every temperature. Anharmonicity, the long free paths of sound waves, any electrons' heat and a film's interfaces are left out.", "known_error": "It usually reads low, and it failed its check on films. For about 55 bulk oxide glasses at room temperature, it gave a median 0.8 of the measured value, and 0.65 to 1.1 for eight in ten. About a quarter of those were measured as diffusivities, which we multiplied by our own heat capacities. For 19 oxide and nitride films the median was 0.8 too, but that range was 0.5 to 1.6, and it predicted the changes between one laboratory's films no better than assuming none. In–Zn and In–Ga–Zn oxides read 0.45 to 0.75, and no oxide of Hf or Zr could be checked. Other temperatures are nearly unchecked, and the cold values can be much lower still, as Si₃N₄'s was at 100 K.", "cautions": ["Some of these results are doubtful; see the notes after them."], "at_300_k_w_per_m_k": 0.78, "along_x_y_and_z_at_300_k_w_per_m_k": [0.829, 0.728, 0.782], "by_temperature_w_per_m_k": {"100 K": 0.411, "150 K": 0.553, "200 K": 0.655, "250 K": 0.727, "300 K": 0.78, "400 K": 0.846, "500 K": 0.884, "600 K": 0.907}, "notes_on_the_results": {"cautions": ["In this cell, some interpolated modes away from Γ are imaginary, and are left out."]}}, "dielectric_response": {"method": "Perturbation theory in r²SCAN+rVV10 by our DFT code, on a shifted 2×2×2 mesh, with the ions' part from the harmonic modes at Γ. One soft mode can dominate that part in a cell.", "known_error": "These weren't themselves checked against measurements. In 356 oxide cells both constants were a median 2% above those of a method in VASP, whose static constant erred by about 25% against measured oxides. That one was 1.6 to 1.8 times too high for five of nine films with much La or Zr, and only 0.4 to 0.6 of the four highest measured constants, those of Nb₂O₅, SrTa₂O₆, LaLuO₃ and a bismuth borate.", "electronic_dielectric_constant": 4.52, "static_dielectric_constant": 27.6, "mean_born_charges_e": {"La": 4.51, "O": -2.54, "Ta": 6.2, "Ti": 4.73}}, "run_times": ["r²SCAN+rVV10 relaxation, perturbation theory with a field and Allen–Feldman sums in our DFT code (103 atoms): 677 s on 16 vCPUs (AMD EPYC)."]}